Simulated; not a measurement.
{"formula": "Li3Ca2USe6", "space_group": "C2/m", "property": "lattice thermal conductivity", "of": {"temperature_K": 600}, "method": {"name": "the phonons' Boltzmann equation with three-phonon, four-phonon and isotope scattering but none by spins, and wave-like tunnelling between branches, on forces from r²SCAN", "program": "The DFT code, phono3py 4.13 and FourPhonon 1.3, with our own scripts for the force constants", "known_error": "In our tests near 300 K, some in PBEsol, crystals that were too anharmonic for this method or had imaginary modes came out at 0.3 to 4 times the measured value."}, "notes": ["The crystal is taken as perfectly ordered, and any mixing of its elements on one kind of site, as in a solid solution, would usually lower the conductivity, and greatly if their masses differ widely.", "The forces are those of the antiferromagnetic state that was calculated, at 0 K. Heat that the spins carry is left out, and so is their scattering of phonons. That scattering would lower the lattice's part, above all where the spins are disordered. In our test at 300 K, MnF₂, MnO and MnTe, and NiO and Fe₂O₃ with a U, came out at 0.7 to 1.4 times their measured conductivities, but Cr₂O₃ at 3.4 times.", "An element's sites are numbered in the order in which the structure lists them.", "Wavevectors q are in the reciprocal axes of the conventional cell.", "The vibrations are calculated without spin–orbit coupling, which can shift them with such heavy atoms.", "The remaining notes are on the crystal's structure and ground state.", "A partly filled 5f shell has several states in r²SCAN, and a calculation can end in one that is up to 0.1 eV per atom above the lowest, with another gap and another ranking of the magnetic orders.", "The ground state's moments on uranium are the spins alone, without the orbital moments that spin–orbit coupling brings. The real moments on uranium, and their order, may be quite different, or they may vanish.", "r²SCAN puts the filled 5f levels of uranium too high and the empty ones too low, so the real gap may be much wider than r²SCAN's.", "With spin–orbit coupling a gap in r²SCAN is usually too narrow, so it needn't be nearer the real one than the gap without.", "r²SCAN can choose the wrong magnetic order, or give one to a crystal that really has none."], "caution": "Some of these results are doubtful; see the notes after them.", "values": {"conductivity_W_per_m_K": null}, "structure": {"cell": {"a": 7.102, "b": 12.372, "c": 6.859, "beta": 109.79}, "sites": [["Li", "2a", 0, 0, 0], ["Li", "4g", 0, 0.3479, 0], ["Ca", "4h", 0, 0.1683, 0.5], ["U", "2d", 0, 0.5, 0.5], ["Se", "4i", 0.2631, 0, 0.7463], ["Se", "8j", 0.2395, 0.3431, 0.7538]], "relaxed_in": "r²SCAN", "starting_structure": "a calculated one from the Alexandria database"}, "ground_state": {"method": "r²SCAN", "program": "dft", "energy_above_hull_meV_per_atom": 0, "magnetic_order": "antiferromagnetic"}, "notes_on_the_results": {"notes": ["The conductivity isn't settled, since at 600 K the calculated widths of its phonons are on average 34.0% of their frequencies, counting none as over 100%, and we trust this perturbation theory only up to 8%. Without four-phonon scattering, whose calculated rates are unsure once they are so high, the mean width would be 7.7%. The fitted force constants give no imaginary phonon.", "The solution itself came to 0.59 W/(m K), as a mean over directions. That and the figures below may be far off, and count as no values. In our tests, crystals that were too anharmonic mostly came out at 0.4 to 0.9 times their measured conductivities, but CuI at 4 times. The force constants were fitted to the forces in 58 randomly displaced supercells, with Born charges found by perturbation theory with PBEsol+U, on the crystal as relaxed in that, with a U of 4 eV on uranium.", "By direction, the solution came to 0.64 W/(m K) along a, 0.65 along b and 0.50 along c, and its principal values are 0.47, 0.64 and 0.65. The lowest lies 5° from the normal to a and b.", "The heat capacity is 1.73 MJ/(m³ K). In displacements as large as classical thermal motion's, the cubic forces are 28% of the harmonic ones. The strongest bonds set that figure, which says little of a loosely held atom. Over all the modes, most of which carry little heat, the phonons' widths are on average 34.0% of their frequencies, and would be 7.7% without four-phonon scattering. Four-phonon collisions make 34% of the scattering of those that carry the heat.", "Half of the heat is carried by phonons below 34 cm⁻¹, and nine tenths below 90, in a spectrum that reaches 309. Half is carried by free paths of over 6.0 nm, in modes that hold 0.66% of the heat capacity. Half is carried by phonons that are faster than 2.1 km/s, and half by those that live longer than 2.9 ps. These medians follow whichever modes still carry the heat, so more scattering can raise them.", "By frequency, in steps of 20 cm⁻¹ from zero, the shares of the heat are 23, 36, 24, 5, 5, 3 and 1%, with 4% above 140. By branch, counted from the lowest at each wavevector, the first 6 carry 18, 42, 24, 1, 2 and 3%, and the other 30 together 10%.", "These are the 8 modes with the largest shares of the heat on this mesh of 810 wavevectors, each with its number of equivalent wavevectors, its frequency, speed and lifetime, and their joint share: branch 2 at q = (0, 1/5, 0), ×2, 13 cm⁻¹, 2.3 km/s, 51 ps, 5.3%; branch 2 at q = (1/9, 0, −1/9), ×2, 15 cm⁻¹, 2.3 km/s, 25 ps, 2.6%; branch 3 at q = (1/9, 0, 0), ×2, 21 cm⁻¹, 3.9 km/s, 8.7 ps, 2.4%; branch 3 at q = (0, 1/5, 0), ×2, 20 cm⁻¹, 3.6 km/s, 9.5 ps, 2.3%; branch 2 at q = (0, 1/5, 1/9), ×4, 17 cm⁻¹, 2.2 km/s, 15 ps, 2.3%; branch 2 at q = (1/9, 1/5, 0), ×4, 18 cm⁻¹, 2.2 km/s, 14 ps, 2.2%; branch 3 at q = (0, 0, 1/9), ×2, 20 cm⁻¹, 3.3 km/s, 9.4 ps, 2.0%; branch 2 at q = (1/9, 1/5, 1/9), ×4, 23 cm⁻¹, 2.1 km/s, 16 ps, 2.0%. The modes nearest Γ also stand for the longer waves that the mesh misses, so their shares, and those of the lowest frequencies, depend on the mesh. The four-phonon rates are sampled at random, so the lifetime and share of a mode that is scattered mostly that way can be far off.", "It would be 41% higher without four-phonon scattering, the same with one isotope of each element, and the same by relaxation times, which treat every collision as resisting the flow. Tunnelling between modes gives 42% of it, or 0.25 W/(m K), which is left out of the shares of the heat above. Our own correction for the longest sound waves, which phono3py's mesh samples poorly, gives 8% of the conductivity. In grains of 100 nm, whose walls scatter every phonon, it is 0.54 W/(m K), or 92% as much. That includes 0.25 W/(m K) of tunnelling, which was calculated again with the walls' scattering added to the modes' widths. Of the heat in those grains, tunnelling aside, half is carried below 38 cm⁻¹ and nine tenths below 96, and the lowest three branches carry 81%. With tunnelling, the conductivity within such a grain is 0.60 W/(m K) along a, 0.58 along b and 0.46 along c. Tunnelling isn't calculated again for the mean values without four-phonon scattering and with one isotope of each element, but is held at 0.25 W/(m K).", "By the fitted force constants, the lowest optical mode at Γ is 73 cm⁻¹, with 77% of its kinetic energy on Se (56% on Se2 and 21% on Se1) and 23% on Ca; and the lowest mode of the waves that double the cell, at q = (0, 0, 1/2), is 28 cm⁻¹, moving the atoms mostly along b, with 55% of its kinetic energy on Se (38% on Se2 and 17% on Se1) and 35% on U. Under 40 cm⁻¹ the fit can be off by tens of cm⁻¹, and can hide a weak instability. A mode can be low because its atoms are heavy, so these shares needn't show which atom is held most loosely.", "At 600 K its phonons are strongly damped. Heat then also shifts their frequencies, which is left out, and can change the value by a third or more.", "A separate calculation of its harmonic spectrum, by frozen waves, found no imaginary mode at its own wavevectors.", "The remaining notes are on the crystal's structure and ground state.", "The ground state's band edges weren't searched for again with spin–orbit coupling, so its gap with that may be too wide."]}, "run_times": {"this_property": ["Drawing of randomly displaced supercells: 2 s on 4 vCPUs (Intel Xeon).", "r²SCAN single point, 62 runs (spin-polarised): from 31 s (72 atoms, 6 k-points) to 4.8 min (120 atoms, 8 k-points) on 16 vCPUs, summing to 1.9 h.", "PBEsol+U single point, 4 runs (24 atoms, spin-polarised): from 21 s (12 k-points, light settings) to 59 s (24 k-points) on 4 vCPUs (Intel Xeon), summing to 2.6 min.", "PBEsol+U single point, 2 runs (24 atoms, spin-polarised): 25 s (75 k-points) and 58 s (96 k-points) on 16 vCPUs.", "PBEsol+U search for the lowest filling of the orbitals, 2 runs (24 atoms, 9 k-points, spin-polarised, light settings): 14 to 31 s each on 4 vCPUs (Intel Xeon).", "PBEsol+U relaxation (24 atoms, 40 k-points, spin-polarised, 7 steps): 2.8 min on 16 vCPUs (Intel Xeon).", "PBEsol+U single point with band energies, 3 runs (24 atoms, 75 k-points, spin-polarised): from 50 s (bands at 27 k-points) to 89 s (bands at 110 k-points) on 16 vCPUs (Intel Xeon), summing to 3.8 min.", "PBEsol+U DFPT permittivity and Born charges with their ground state (24 atoms, 75 k-points, 288-point k-mesh for the field's response in a reduced basis, spin-polarised): 16 min on 32 vCPUs (Intel Xeon).", "phono3py and FourPhonon, phonon Boltzmann transport with three-phonon scattering and randomly sampled four-phonon processes, after a fit of force constants to given forces (12 atoms, 810 three-phonon q-points): 4.9 min on 16 vCPUs (AMD EPYC).", "Together these used 43 vCPU-hours."]}}